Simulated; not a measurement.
{"formula": "K2Zn6O7", "space_group": "P4_2/mnm", "property": "Bader charges", "method": {"name": "r²SCAN, with Bader's analysis of the density", "program": "our DFT code", "known_error": "In our tests on over 100 crystals, our DFT code's and VASP's mean charges of an element differed by 0.01 e in the median, and by about 0.3 e at most, in perchlorates, where our DFT code's match a calculation with all the electrons."}, "notes": ["A Bader charge is not an oxidation state: in a salt it's usually smaller, and in an alloy it also counts how the atoms share the space.", "Our own script averages the atoms' charges, and gives any maximum of the density on a bond between two like atoms of a non-metal or metalloid to those atoms.", "The remaining notes are on the crystal's structure and ground state.", "The gap of an oxide of Zn, Cd, In or tetravalent Sn in r²SCAN is often half the real one."], "structure": {"cell": {"a": 10.823, "c": 3.318}, "sites": [["K", "4f", 0.3579, 0.3579, 0], ["Zn", "4f", 0.1214, 0.1214, 0], ["Zn", "8i", 0.1521, 0.5869, 0], ["O", "2a", 0, 0, 0], ["O", "4g", 0.3075, 0.6925, 0], ["O", "8i", 0.0042, 0.6878, 0]], "relaxed_in": "r²SCAN", "starting_structure": "a measured one from the Crystallography Open Database"}, "values": {"mean_charges_e": {"K": 0.83, "Zn": 1.26, "O": -1.31}, "mean_basin_volumes_Å3": {"K": 17.2, "Zn": 10.6, "O": 13.7}}, "ground_state": {"method": "r²SCAN", "program": "our DFT code", "energy_above_hull_meV_per_atom": 6, "magnetic_order": "none"}, "notes_on_the_results": {"notes": ["The remaining notes are on the crystal's structure and ground state.", "The crystal's relaxation began in space group P4_2nm with 30 atoms in the primitive cell, and ended within 0.03 Å of the higher symmetry of space group P4_2/mnm."]}, "run_times": {"this_property": ["Our DFT code, r²SCAN single point with Bader charges (30 atoms, 108 k-points): 65 s on 4 vCPUs (AMD EPYC)."]}}